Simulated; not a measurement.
{"formula": "YFe", "space_group": "P6_3/mmc", "property": "magnetocrystalline anisotropy and orbital moments", "method": {"name": "r²SCAN with spin–orbit coupling, in the projected form, by second variation, summed by tetrahedra", "program": "dft", "known_error": "On 20 ferromagnetic metals in our tests, given their measured structures and orders, it had the measured easy direction for 16 and the anisotropy constant within a factor of two for 10, but another order can reverse its sign. r²SCAN has no unique form for spins that can tilt. On 60 random magnets with small cells, in the DFT code but with smearing, older PAW data and coarser k-meshes, the spin–orbit part in its multicollinear form, which we trust less, differed from the projected form's by a median of 21%, and had the other sign for 6. In the projected form, second variation came within 10% of self-consistent runs for 56 of the 58 of those that had both."}, "notes": ["The anisotropy is for 0 K, and includes the dipolar energy. We haven't tested the orbital moments against measurements.", "The remaining notes are on the crystal's structure and ground state.", "r²SCAN puts the magnetic metals Cr, Fe and Co too low in energy beside many of their compounds, so one that has been made can seem unstable, most of all where that element is among its competing phases.", "r²SCAN+rVV10 can give a metal moments that are too large, or that the real one lacks, and can choose the wrong order."], "caution": "The crystal's structure or ground state is in some doubt; see the notes after the results.", "values": {"anisotropy_constant_MJ_per_m3": -0.19, "anisotropy_energy_meV_per_magnetic_atom": -0.056, "easy_plane_at_right_angles_to": "c", "direction_is_clear_of_the_k_point_error": true, "orbital_moments_μB": {"spins along c": {"Y": -0.002, "Fe1": 0.029, "Fe2": 0.028}, "spins along a": {"Y": -0.006, "Fe1": 0.04, "Fe2": 0.038}}}, "structure": {"cell": {"a": 3.85, "c": 14.294}, "sites": [["Y", "4f", "1/3", "2/3", 0.6142], ["Fe", "2b", 0, 0, 0.25], ["Fe", "2c", "1/3", "2/3", 0.25]], "relaxed_in": "r²SCAN+rVV10", "starting_structure": "a calculated one from the Alexandria database"}, "ground_state": {"method": "r²SCAN+rVV10", "program": "dft", "energy_above_hull_meV_per_atom": 161, "magnetic_order": "antiferromagnetic"}, "notes_on_the_results": {"notes": ["In the calculated order, spins are parallel out to 6.67 Å, and opposed in all of the Fe1–Fe1 pairs at 7.15 Å and in all of the Fe1–Fe2 pairs at 7.48 Å. An element's sites are numbered as they come in the structure. The real crystal's pattern can be another.", "Spin–orbit coupling is added to the collinear state by second variation. In r²SCAN the spin moments within atomic spheres are Y ±0.12, Fe1 ±1.79, Fe2 ±1.73 μB.", "The spins lie in the plane at right angles to c. Along c they cost 0.056 meV per magnetic atom more, so K = −0.194 MJ/m³, to within about 0.031 from the k-points and how they are summed.", "In meV per magnetic atom, the energy along a less that along c is made of +0.016 from spin–orbit coupling in second variation with smearing, −0.006 from removing the smearing and −0.066 from the dipolar fields between the atoms (without a sample's shape). Half the change in each element's spin–orbit energy is Y +0.027, Fe −0.014. That splits what two elements cause together equally between them, and would add up to the first part if second order were exact.", "Orbital moments are means over a site's atoms, projected on orthogonalised (Löwdin) atomic orbitals, in second variation, and positive where parallel to the atom's spin.", "The dipolar part is summed over the spin density of the run without spin–orbit coupling. It leaves out each atom's field on itself, taking an atom to be all the points that lie nearest to it. With touching spheres as the atoms, it would be −0.071 meV per magnetic atom, in place of −0.066.", "In its projected form, r²SCAN sees the spin density only along the direction that is being tested, so a tilt of the spins away from that direction has no exchange field.", "The finest k-mesh has 2,400 points. The directions' energies are summed on it by tetrahedra, which have no smearing but converge more slowly with the k-mesh. The density, the spin and orbital moments and the elements' shares have a Gaussian smearing of 0.1 eV. The PAW data and the cutoff, of 561 eV, are the defaults of the DFT code.", "The remaining notes are on the crystal's structure and ground state.", "Another structure of this formula, one built by analogy in space group Pnma, lies 26 meV per atom below the crystal."]}, "run_times": {"this_property": ["r²SCAN single point (8 atoms, 300 k-points, spin-polarised): 1.8 min on 4 vCPUs (Intel Xeon).", "NumPy and SciPy, dipolar sum over the spin density: 14 s on 4 vCPUs (Intel Xeon).", "r²SCAN single point with force-theorem magnetic anisotropy, continued from the converged state (8 atoms, 300 k-points, 2,400-point k-mesh for the non-self-consistent bands, spin-polarised): 13 min on 4 vCPUs (Intel Xeon).", "Together these used 61 vCPU-minutes."]}}